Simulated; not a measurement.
{"formula": "Ba2TiMoO6", "space_group": "I4/mmm", "property": "a calculation that gave no result", "of": {"calculation": "magnetocrystalline anisotropy", "settings": {"functional": "r2SCAN", "self-consistent": false}}, "method": {"name": "magnetocrystalline anisotropy, for the crystal as relaxed in r²SCAN+U (U = 1.4 eV on Ti and 2.7 eV on Mo)", "program": "dft"}, "notes": ["The remaining notes are on the crystal's structure and ground state.", "The gap in r²SCAN+U may be too narrow, but a U on Mo or W can also open a gap in a crystal that is really a metal.", "r²SCAN+U can choose the wrong magnetic order, or give one to a crystal that really has none.", "With a U, an order of the d orbitals can distort a crystal far more than it really does."], "structure": {"cell": {"a": 5.681, "c": 8.179}, "sites": [["Ba", "4d", 0, 0.5, 0.25], ["Ti", "2a", 0, 0, 0], ["Mo", "2b", 0, 0, 0.5], ["O", "4e", 0, 0, 0.241], ["O", "8h", 0.2487, 0.2487, 0]], "relaxed_in": "r²SCAN+U (U = 1.4 eV on Ti and 2.7 eV on Mo)", "starting_structure": "a calculated one from the Open Quantum Materials Database"}, "ground_state": {"method": "r²SCAN+U", "program": "dft", "energy_above_hull_meV_per_atom": 6, "magnetic_order": "antiferromagnetic"}, "notes_on_the_results": {"notes": ["The anisotropy is not settled, since r²SCAN loses the gap that the crystal has in its ground state; and since the spins' response to spin–orbit coupling could not be solved in second variation. The finest k-mesh has 245 points, with a smearing of 0.1 eV.", "The remaining notes are on the crystal's structure and ground state.", "The crystal's relaxation began in space group Fm-3m with 10 atoms in the primitive cell, and didn't keep that symmetry."]}, "run_times": {"this_calculation": ["r²SCAN single point with force-theorem magnetic anisotropy, stopped by an error (20 atoms, 64 k-points, spin-polarised): 38 s on 16 vCPUs (AMD EPYC).", "r²SCAN single point (20 atoms, 64 k-points, spin-polarised): 44 s on 4 vCPUs (AMD EPYC).", "r²SCAN single point (20 atoms, 245 k-points, spin-polarised): 34 s on 16 vCPUs (AMD EPYC).", "pymatgen, Ewald sums of magnetic dipoles: 1 s on 4 vCPUs (AMD EPYC).", "Together these used 22 vCPU-minutes."]}}